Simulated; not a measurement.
{"formula": "AuRhSnSe3", "space_group": "Cmcm", "property": "Bader charges", "method": {"name": "r²SCAN, with Bader's analysis of the density", "program": "our DFT code", "known_error": "In our tests on over 100 crystals, our DFT code's and VASP's mean charges of an element differed by 0.01 e in the median, and by about 0.3 e at most, in perchlorates, where our DFT code's match a calculation with all the electrons."}, "notes": ["Sites are numbered by element in the order of the structure's list, and are given only where an element's atoms differ by 0.05 e or more.", "A Bader charge is not an oxidation state: in a salt it's usually smaller, and in an alloy it also counts how the atoms share the space.", "Our own script averages the atoms' charges, and gives any maximum of the density on a bond between two like atoms of a non-metal or metalloid to those atoms.", "Electrons between the atoms, as in an electride, count as an atom's unless the density has a maximum there.", "The values leave out spin–orbit coupling."], "values": {"mean_charges_e": {"Au": -0.2, "Rh": 0.36, "Sn": 1.04, "Se": -0.4}, "charges_of_unlike_sites_e": {"Se1": -0.48, "Se2": -0.35}, "mean_basin_volumes_Å3": {"Au": 27.1, "Rh": 16.0, "Sn": 20.7, "Se": 24.7}}, "structure": {"cell": {"a": 3.803, "b": 14.764, "c": 9.831}, "sites": [["Au", "4c", 0, 0.3168, 0.25], ["Rh", "4a", 0, 0, 0], ["Sn", "4c", 0, 0.6784, 0.25], ["Se", "4c", 0, 0.0442, 0.25], ["Se", "8f", 0, 0.3899, 0.0207]], "relaxed_in": "r²SCAN", "starting_structure": "a calculated one from the Open Quantum Materials Database"}, "ground_state": {"method": "r²SCAN", "program": "our DFT code", "energy_above_hull_meV_per_atom": 90, "magnetic_order": "none"}, "run_times": {"this_property": ["Our DFT code, r²SCAN single point with Bader charges (12 atoms, 320 k-points): 17 s on 16 vCPUs (AMD EPYC)."]}}